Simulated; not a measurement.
{"subject": "a clean grain boundary", "material": "Ta (bcc)", "boundary": "Σ89 (994)[1-10] symmetric tilt boundary", "method": "Plane-wave PAW DFT in our DFT code, at 0 K, without vibrations or spin–orbit coupling. The cell is a periodic bicrystal of 208 atoms, with two equivalent boundaries about 13 Å apart. r²SCAN relaxed its atoms (to 0.01 eV/Å, from a shaken start in place of the program's test for saddles) and its third vector, with the other two held at r²SCAN's bulk lattice. The boundary's energy is the bicrystal's excess over the perfect crystal, on the same k-points in the plane. The work of separation is the energy to part one boundary into two faces in the same repeat, so it has no plastic work and no larger reconstruction. The faces are as the cut leaves them, and may keep part of the boundary. r²SCAN relaxed the faces on a coarser mesh, and their energy is on the bicrystal's. The values in PBEsol and RPBE are single points on r²SCAN's structures, scaled evenly to each method's own bulk volume. The bicrystal's mesh has 24 k-points, a Gaussian smearing of 0.15 eV is extrapolated to none, and the smooth cutoff's middle is 450 eV in r²SCAN, 450 eV in PBEsol and 450 eV in RPBE. The search for lower electronic states was on for these energies.", "search": "Potentials only proposed the structures. 4,689 trials, many with annealing, varied the grains' slide and the boundary's number of atoms, in repeats of up to 2 coincidence cells. Most ran on the learned potential NEP89, and the learned potential PET-MAD ranked the best. The first two searches, which were independent, ended on the same energy. r²SCAN relaxed 7 candidates, and this is the lowest that ended soundly, or the simplest within 0.003 J/m² plus 0.7% of it. The cut is the weakest that the potential found among 150 flat and wavy ones, with the two weakest compared in r²SCAN.", "lab_check": "This sort missed its lab check, of clean boundaries in metals. The median of three of our higher-energy boundaries stood for a polycrystal. The energies were measured hot, and ours are at 0 K. Works of separation are unchecked.", "our_tests": "These are of samples from all our crystals. Of 62 boundaries searched again, about three times as long and from other seeds, 4 fell by 3 to 5% in energy and no other by over 1%. In 30, grains 1.7 times as thick changed the energy by 1.3% on average (at most 6.5%), and the excess volume by 0.03 Å (10% of its mean). Relaxing 13 again, with no symmetry and the program's own tolerances and test for saddles, left 12 within 0.5%, while one grain of the other transformed. On six, VASP's r²SCAN was within 3% of our DFT code's in the work of separation, and in the energy within 4%, or 0.003 J/m² for a twin of 0.02.", "doubts": ["Some of these results are doubtful; see the notes after them."], "geometry": {"relation": "The upper grain is the lower one turned by 180° about the boundary's normal.", "disorientation_deg": 34.9, "lower_grain's_directions": {"x": "[1-10]", "y": "[22-9]"}, "r²SCAN_lattice_constants_A": [3.305, 3.305, 3.305], "in_series": ["symmetric tilt about [1-10], at 145.1° (the tilt angle, which is 0° on (001))"]}, "boundary_energy_J_m2": {"r²SCAN": 1.37, "PBEsol": 1.425, "RPBE": 1.269}, "work_of_separation_J_m2": {"r²SCAN": 4.34, "PBEsol": 4.38, "RPBE": 3.71}, "agreement": "The methods agree on the sign of the boundary's energy, and span 11% of r²SCAN's value. The methods agree on the sign of the work of separation, and span 15% of r²SCAN's value.", "r²SCAN_plain_faces": {"about": "r²SCAN relaxed the perfect crystal's slab, 14 Å thick or more and in its smallest repeat, at the flat cut on this plane that the potential found weakest. Where the grains' planes differ, it's the mean of their two slabs. The work to those faces is the work of that cleaving less the boundary's energy.", "work_of_cleaving_the_perfect_crystal_J_m2": 5.71, "work_of_separation_to_those_faces_J_m2": 4.34}, "r²SCAN_form": {"about": "A bond joins atoms within 3.99 Å. An atom is disturbed if its nearest shells, of twelve or more atoms, lie, as a root mean square, over a tenth of the shortest bond from their places in either grain. A hole's radius is the distance from its middle to the nearest nucleus. Counts are for one boundary.", "excess_volume_A3_per_A2": 0.14, "repeat_in_coincidence_cells": 2, "repeat's_area_A2": 145.7, "the_boundary's_plane_is": "no mirror or glide plane", "disturbed_atoms_per_nm2": 37.1, "net_bonds_missing_per_nm2": 2.7, "bonds_cut_in_separation_per_nm2": 57.6, "shortest_distances_A": {"bicrystal": {"Ta–Ta": 2.61}, "bulk": {"Ta–Ta": 2.86}}, "roomiest_hole's_radius_A": {"bicrystal": 2.24, "bulk": 1.85}}, "r²SCAN_sites": {"about": "The 12 most disturbed of the boundary's unlike sites, and then the bulk's.", "columns": ["element", "height_over_the_boundary_A", "in_each_repeat", "bonds", "shortest_bond_A", "mean_bond_A", "voronoi_volume_A3", "bader_charge_e"], "rows": [["Ta", -0.21, 1, 12, 2.73, 2.91, 16.9, -0.18], ["Ta", -0.21, 1, 12, 2.74, 2.93, 17.3, -0.16], ["Ta", -0.26, 1, 15, 2.67, 3.22, 20.1, 0.11], ["Ta", -0.14, 1, 15, 2.61, 3.19, 19.4, 0.08], ["Ta", -0.17, 1, 15, 2.65, 3.23, 20.4, 0.12], ["Ta", -0.3, 1, 15, 2.62, 3.19, 19.4, 0.08], ["Ta", -1.21, 1, 15, 2.74, 3.12, 18.9, 0.21], ["Ta", 0.78, 1, 15, 2.74, 3.12, 18.9, 0.21], ["Ta", -1.25, 1, 16, 2.84, 3.22, 19.8, 0.18], ["Ta", 0.68, 1, 13, 2.67, 3.05, 17.7, -0.28], ["Ta", -1.01, 1, 13, 2.69, 3.0, 17.6, -0.09], ["Ta", -1.15, 1, 13, 2.73, 3.07, 18.3, -0.23], ["Ta", "bulk", null, 14, 2.86, 3.05, 18.0, 0.0]]}, "r²SCAN_other_forms": [{"repeat_in_coincidence_cells": 2, "boundary_energy_J_m2": 1.434, "excess_volume_A3_per_A2": 0.19}, {"repeat_in_coincidence_cells": 2, "boundary_energy_J_m2": 1.436, "excess_volume_A3_per_A2": 0.22}], "r²SCAN_structure": {"about": "The relaxed bicrystal, in Cartesian Å. One boundary lies at z = 13.02, and the other at about 0.", "cell": [[9.347, 0.0, 0.0], [2.337, 15.589, 0.0], [0.0, 0.0, 26.048]], "atoms": ["Ta 6.94 11.14 0.58", "Ta 2.44 2.62 0.59", "Ta 2.44 11.04 0.68", "Ta 6.91 2.44 0.72", "Ta 4.63 0.45 0.78", "Ta 2.36 7.62 0.90", "Ta 9.40 0.69 0.90", "Ta 4.69 9.27 0.91", "Ta 9.34 9.32 0.98", "Ta 7.01 7.83 1.15", "Ta 9.43 14.97 1.73", "Ta 9.28 6.39 1.82", "Ta 4.64 15.11 1.89", "Ta 4.73 6.49 1.97", "Ta 9.32 3.38 2.15", "Ta 9.37 11.92 2.24", "Ta 6.95 13.44 2.28", "Ta 2.40 4.90 2.32", "Ta 2.44 13.45 2.33", "Ta 6.92 4.86 2.39", "Ta 4.68 11.76 2.53", "Ta 4.68 3.18 2.55", "Ta 7.01 10.20 3.15", "Ta 2.32 10.17 3.20", "Ta 2.33 1.76 3.32", "Ta 7.03 1.67 3.35", "Ta 9.33 8.64 3.61", "Ta 4.68 8.64 3.64", "Ta 9.34 0.12 3.84", "Ta 4.69 0.12 3.86", "Ta 2.32 7.10 4.04", "Ta 7.03 7.10 4.07", "Ta 9.34 14.04 4.39", "Ta 4.69 14.06 4.46", "Ta 9.37 5.47 4.51", "Ta 4.68 5.49 4.59", "Ta 7.01 12.49 4.90", "Ta 2.34 12.50 4.91", "Ta 2.37 3.97 5.01", "Ta 7.00 3.95 5.02", "Ta 9.36 10.96 5.28", "Ta 4.67 10.93 5.31", "Ta 9.35 2.43 5.42", "Ta 4.68 2.39 5.47", "Ta 7.02 9.38 5.84", "Ta 2.34 9.37 5.85", "Ta 7.01 0.79 6.01", "Ta 2.33 0.81 6.04", "Ta 9.36 7.80 6.29", "Ta 4.69 7.78 6.31", "Ta 2.33 14.76 6.56", "Ta 7.02 14.78 6.58", "Ta 7.03 6.20 6.75", "Ta 2.34 6.21 6.76", "Ta 9.35 13.15 7.14", "Ta 4.68 13.19 7.17", "Ta 9.37 4.65 7.26", "Ta 4.67 4.62 7.34", "Ta 7.01 11.63 7.57", "Ta 2.35 11.62 7.59", "Ta 7.03 3.08 7.68", "Ta 2.33 3.08 7.69", "Ta 4.67 10.09 8.02", "Ta 9.37 10.11 8.07", "Ta 9.37 1.51 8.13", "Ta 4.67 1.53 8.20", "Ta 7.03 8.48 8.52", "Ta 2.32 8.47 8.56", "Ta 9.35 15.45 8.74", "Ta 4.70 15.47 8.76", "Ta 9.34 6.95 8.96", "Ta 4.68 6.92 8.98", "Ta 7.03 13.91 9.24", "Ta 2.33 13.82 9.28", "Ta 7.01 5.41 9.40", "Ta 2.33 5.37 9.43", "Ta 9.37 3.82 10.03", "Ta 4.68 12.39 10.08", "Ta 6.92 10.72 10.20", "Ta 7.12 2.13 10.25", "Ta 2.39 10.68 10.28", "Ta 2.29 2.15 10.32", "Ta 4.69 3.67 10.37", "Ta 9.32 12.21 10.42", "Ta 4.73 9.08 10.63", "Ta 9.32 0.48 10.71", "Ta 9.26 9.20 10.78", "Ta 4.76 0.62 10.86", "Ta 7.02 7.73 11.43", "Ta 9.40 6.30 11.62", "Ta 4.64 6.29 11.67", "Ta 9.40 14.89 11.68", "Ta 2.35 8.03 11.78", "Ta 4.63 15.14 11.82", "Ta 6.91 13.15 11.87", "Ta 7.09 4.53 11.90", "Ta 2.42 12.96 12.00", "Ta 2.28 4.45 12.02", "Ta 0.49 2.06 12.72", "Ta 4.15 10.59 12.76", "Ta 10.49 10.57 12.81", "Ta 3.51 2.07 12.81", "Ta 7.47 10.58 12.86", "Ta 6.53 2.04 12.88", "Ta 4.74 4.45 13.61", "Ta 9.25 12.96 13.62", "Ta 9.25 4.55 13.70", "Ta 4.77 13.15 13.75", "Ta 7.06 15.14 13.81", "Ta 9.32 7.97 13.92", "Ta 2.29 14.90 13.93", "Ta 6.99 6.32 13.93", "Ta 2.35 6.27 14.00", "Ta 4.67 7.76 14.17", "Ta 2.25 0.62 14.76", "Ta 2.41 9.20 14.84", "Ta 7.04 0.48 14.92", "Ta 6.95 9.10 14.99", "Ta 2.36 12.21 15.17", "Ta 2.31 3.67 15.26", "Ta 4.73 2.15 15.30", "Ta 9.28 10.69 15.34", "Ta 9.24 2.13 15.35", "Ta 4.77 10.73 15.41", "Ta 7.01 3.83 15.56", "Ta 7.01 12.41 15.57", "Ta 4.67 5.38 16.17", "Ta 9.37 5.42 16.22", "Ta 9.35 13.83 16.35", "Ta 4.65 13.92 16.37", "Ta 2.35 6.95 16.63", "Ta 7.00 6.95 16.66", "Ta 2.34 15.47 16.86", "Ta 6.99 15.47 16.88", "Ta 9.36 8.48 17.07", "Ta 4.65 8.49 17.10", "Ta 2.35 1.55 17.41", "Ta 6.99 1.53 17.48", "Ta 2.32 10.12 17.54", "Ta 7.01 10.10 17.61", "Ta 4.67 3.10 17.93", "Ta 9.35 3.09 17.94", "Ta 9.32 11.62 18.03", "Ta 4.69 11.64 18.05", "Ta 2.33 4.63 18.31", "Ta 7.01 4.66 18.33", "Ta 2.33 13.16 18.44", "Ta 7.01 13.20 18.49", "Ta 4.66 6.20 18.86", "Ta 9.35 6.22 18.87", "Ta 4.67 14.80 19.04", "Ta 9.35 14.77 19.06", "Ta 2.32 7.79 19.31", "Ta 7.00 7.81 19.33", "Ta 9.35 0.83 19.59", "Ta 4.67 0.81 19.60", "Ta 4.66 9.39 19.77", "Ta 9.34 9.38 19.78", "Ta 2.34 2.44 20.16", "Ta 7.01 2.40 20.19", "Ta 2.32 10.94 20.28", "Ta 7.01 10.97 20.36", "Ta 4.68 3.96 20.59", "Ta 9.33 3.97 20.61", "Ta 4.65 12.50 20.70", "Ta 9.35 12.51 20.71", "Ta 7.02 5.50 21.05", "Ta 2.31 5.48 21.09", "Ta 2.32 14.08 21.16", "Ta 7.01 14.06 21.23", "Ta 4.65 7.11 21.55", "Ta 9.36 7.12 21.59", "Ta 2.34 0.14 21.76", "Ta 6.98 0.12 21.79", "Ta 2.34 8.63 21.98", "Ta 7.00 8.66 22.01", "Ta 4.65 1.68 22.27", "Ta 9.35 1.77 22.30", "Ta 4.67 10.18 22.42", "Ta 9.35 10.22 22.45", "Ta 2.31 11.77 23.06", "Ta 7.01 3.19 23.11", "Ta 4.76 4.87 23.22", "Ta 4.56 13.46 23.28", "Ta 9.29 4.91 23.30", "Ta 9.40 13.44 23.35", "Ta 6.99 11.92 23.39", "Ta 2.37 3.38 23.44", "Ta 6.96 6.51 23.66", "Ta 2.37 15.11 23.73", "Ta 2.42 6.39 23.80", "Ta 6.92 14.97 23.88", "Ta 4.67 7.86 24.45", "Ta 2.28 9.29 24.65", "Ta 7.04 9.30 24.70", "Ta 2.28 0.70 24.71", "Ta 9.33 7.56 24.80", "Ta 7.05 0.45 24.84", "Ta 4.77 2.44 24.89", "Ta 4.59 11.06 24.93", "Ta 9.26 2.63 25.03", "Ta 9.40 11.14 25.04", "Ta 11.19 13.52 25.75", "Ta 7.54 5.00 25.79", "Ta 1.19 5.02 25.84", "Ta 8.17 13.51 25.83", "Ta 4.21 5.00 25.88", "Ta 5.15 13.55 25.91"]}, "notes_on_the_results": {"doubts": ["The grains are distorted even in their middles (an atom's neighbours lie up to 0.20 Å from their places), so the two boundaries interact. ", "Its other forms may differ from it only in their grains' thickness.", "In r²SCAN the cleaved cell is spin-polarised."]}, "run_times": ["search for the boundary's low forms, on the learned potential NEP89 (in LAMMPS) and the learned potential PET-MAD, 2 runs: 1,089 to 1,101 s each on 16 vCPUs (Intel Xeon).", "r²SCAN relaxation of the bulk, in our DFT code (1 atoms): 16 s on 16 vCPUs (AMD EPYC).", "r²SCAN relaxation of one form of the boundary, with single points of it and of the perfect crystal, in our DFT code, 3 runs (206 to 208 atoms): 2,007 to 7,737 s each on 32 vCPUs (AMD EPYC, Intel Xeon).", "r²SCAN relaxation of one form of the boundary, with single points of it and of the perfect crystal, in our DFT code, 3 runs (102 atoms): 643 to 1,572 s each on 16 vCPUs (AMD EPYC, Intel Xeon).", "r²SCAN relaxation of one form of the boundary, with single points of it and of the perfect crystal, in our DFT code (208 atoms): 59 s on one H100.", "r²SCAN single points of the bicrystal and the perfect crystal, in our DFT code, 3 runs (206 to 208 atoms): 195 to 209 s each on one H100.", "search for the weakest cut, on the learned potential PET-MAD (208 atoms): 345 s on 16 vCPUs (Intel Xeon).", "r²SCAN relaxation and single point of the cleaved cell, in our DFT code, 3 runs (57 to 208 atoms): 142 to 649 s each on one H100.", "PBEsol relaxation of the bulk, in our DFT code (1 atoms): 15 s on 16 vCPUs (AMD EPYC).", "PBEsol single points of the bicrystal and the perfect crystal, in our DFT code (208 atoms): 112 s on one H100.", "PBEsol single point of the cleaved cell, in our DFT code (208 atoms): 74 s on one H100.", "RPBE relaxation of the bulk, in our DFT code (1 atoms): 19 s on 16 vCPUs (AMD EPYC).", "RPBE single points of the bicrystal and the perfect crystal, in our DFT code (208 atoms): 115 s on one H100.", "RPBE single point of the cleaved cell, in our DFT code (208 atoms): 77 s on one H100.", "search for the perfect crystal's weakest flat cut, on the learned potential PET-MAD (57 atoms): 29 s on 8 vCPUs (Intel Xeon)."]}